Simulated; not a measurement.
{"material": "Zr on GaAs(110)", "family": "semiconductors under one contact", "design": {"semiconductor": "GaAs", "face": "(110)", "contact": "Zr"}, "name": "Zr on GaAs(110)", "semiconductor": "GaAs", "semiconductor_face": "(110)", "contact": "Zr", "contact_structure": "hcp", "contact_space_group": "P6_3/mmc", "spin": "none, so any magnetic order is left out", "terminating_element": null, "segregated_element": null, "method": "Periodic cells of alternating semiconductor and contact, each with two interfaces and its own orientation of the contact, which takes the strain. The learned potential PET-MAD chose each cell's endings and arrangement. Our DFT code then relaxed all but the semiconductor's middle in r²SCAN (PAW, 480 eV). A barrier joins r²SCAN's Fermi level to the bulk's HSE06 band edges through the electrostatic potential in that middle, with spin–orbit coupling in the valence edge. It and the interface energy are means of the cell's two interfaces. The interface energy is against the bulk semiconductor and the strained contact, whose strain energy is the learned potential's, at the chemical potentials given, which are in the middle of any range that is left free, and against the pure element for any added atoms. That with no reservoir has each cell at the potentials that favour it least, of those that the two crystals allow. A relaxation has settled once its forces are under 0.12 eV/Å and the next step promises under 0.03 eV, or once they are under 0.35 eV/Å and two steps have gained under 0.03 eV.", "check_against_measurements": {"summary": "The calculated electron barriers were compared with 84 published values, for cleanly laid metals and a few silicides on 16 semiconductors, and their difference between two semiconductors under one contact was 0.42 eV off (root mean square), or 0.38 eV without two partly finished cases. Diamond, SiC, GaN and ZnO were then set aside, as their barriers had been 0.6 to 1.2 eV off in separate checks of changing the contact, and on the other eleven it was 0.30 eV off, against 0.58 eV for predicting none, with barriers that were 0.16 eV too low on average, and nearly 0.4 eV on ZnS, ZnTe and CdTe. The difference between two contacts on one III–V crystal was worse than predicting none, and so was that between two nitrides or other such compounds on Si or Ge. On Ge, counting a later comparison, six of the seven contacts that were calculated under 0.35 eV measure 0.49 to 0.60. The ordered alloys, InAs, GaSb, AlSb, AlP, BP, BAs, BeTe, CdSe, the polar faces of CdS, compound contacts on any of these but Si and Ge, hole barriers, interface energies and the effect of changing the face are unchecked.", "properties": {"electron barrier": {"bar": "missed, with an error in a change of 0.42 eV, against a bar of 0.40 and 1.50 for predicting no change, once two partly finished cases are counted", "least_change_taken_as_resolved": "0.45 eV"}}, "failed": {"a barrier's change between two contacts on one III–V crystal": "an error in a change of 0.22 eV, against a bar of 0.40 and 0.17 for predicting no change", "a barrier's change between two nitrides or other such compounds on Si or Ge": "an error in a change of 0.36 eV, against a bar of 0.40 and 0.26 for predicting no change"}}, "notes": ["arsenic's chemical potential is against its layers as r²SCAN relaxed them, which lie much further apart than in grey arsenic", "every interface is clean and at 0 K; the search lets the outer 3 to 4 Å of each crystal mix, which for a reactive metal can take up most or all of the contact, as that may be only 11 Å thick", "the search is short and can miss the lowest arrangement, and the barriers have no image lowering or band bending", "the k-mesh is shifted to leave out the zone's centre, so states at a band's very edge aren't sampled; a negative barrier means that the Fermi level lies in the band, and its size is rough", "VASP supplied the band edges' small steps from the k-mesh to the true extrema, and the spin–orbit shift"], "caution": "Some of these results are doubtful; see the notes after them.", "electron_barrier_eV": 0.48, "hole_barrier_eV": 0.74, "hse06_band_gap_eV": 1.23, "interface_energy_J_per_m2": -1.57, "interface_energy_with_no_reservoir_J_per_m2": -1.25, "values_are": "means over the cells", "cells_without_a_result": 0, "barrier_standard_error_eV": 0.14, "barrier_standard_error_is": "from the 0.14 eV by which such a contact's cells usually scatter", "chemical_potentials_against_the_elements_eV": {"Ga": -0.45, "As": -0.45, "Zr": 0.0}, "cells": [{"contact_face": "(0001)", "contact_strains_percent": [0.9, -1.1], "area_angstrom2": 91.0, "formula": "As56Ga48Zr59", "electron_barrier_eV": 0.48, "hole_barrier_eV": 0.74, "interface_energy_J_per_m2": -1.57, "rough_electron_barriers_at_the_semiconductors_upper_and_lower_faces_from_the_field_in_its_middle_eV": [0.58, 0.38], "depth_of_the_deepest_atom_whose_bonding_differs_from_the_bulks_angstrom": 4.0, "k_mesh": [6, 2, 1], "largest_force_eV_per_angstrom": 0.095, "relaxation_settled": true, "thickest_mixed_layer_angstrom": 4.6, "contact_atoms": 59, "contact_atoms_over_3.6_angstrom_from_the_semiconductors": 19, "structure_from_the_learned_potential": {"lattice_angstrom": [[0.0, 5.671, 0.0], [-16.039, 0.0, 0.0], [-5.772, -0.514, 40.064]], "species": ["Zr", "Zr", "Zr", "Zr", "Zr", "Zr", "Zr", "Zr", "Zr", "As", "As", "As", "As", "As", "As", "Zr", "Zr", "Zr", "Zr", "Zr", "Zr", "Zr", "Zr", "As", "Zr", "Zr", "Ga", "As", "Ga", "Ga", "As", "Ga", "As", "Ga", "As", "Ga", "Ga", "Ga", "As", "As", "As", "Ga", "As", "Ga", "As", "Ga", "As", "Ga", "As", "Ga", "As", "Ga", "As", "Ga", "As", "Ga", "As", "Ga", "As", "Ga", "As", "Ga", "As", "Ga", "As", "Ga", "As", "Ga", "As", "Ga", "As", "Ga", "As", "Ga", "As", "Ga", "As", "Ga", "As", "Ga", "As", "Ga", "As", "Ga", "As", "Ga", "As", "Ga", "As", "Ga", "As", "Ga", "As", "Ga", "As", "Ga", "As", "As", "As", "As", "Ga", "Ga", "Ga", "Ga", "As", "Ga", "As", "Ga", "As", "Ga", "As", "Zr", "As", "Ga", "Ga", "As", "Zr", "As", "Ga", "Zr", "Zr", "Ga", "As", "Zr", "Zr", "Zr", "Zr", "Zr", "Zr", "Ga", "As", "As", "As", "Zr", "Zr", "Zr", "Zr", "Zr", "Zr", "Zr", "Zr", "Zr", "Zr", "Zr", "Zr", "Zr", "Zr", "Zr", "Zr", "Zr", "Zr", "Zr", "Zr", "Zr", "Zr", "Zr", "Zr", "Zr", "Zr", "Zr", "Zr", "Zr", "Zr"], "cartesian_positions_angstrom": [[-0.051, 5.987, -15.632], [-15.301, 3.144, -15.739], [-13.035, 5.534, -15.527], [-9.728, 5.635, -15.317], [-6.055, 5.222, -15.436], [-2.83, 3.753, -15.521], [-11.23, 2.846, -15.42], [-8.074, 2.611, -15.222], [-3.134, 0.891, -15.47], [-5.386, 2.473, -14.78], [-1.137, 2.211, -13.758], [-11.839, 1.137, -13.413], [-9.537, 3.891, -13.161], [-4.114, 5.133, -13.275], [-14.852, 4.468, -13.355], [-14.498, 1.532, -13.031], [-1.414, 5.299, -12.75], [-6.791, 3.91, -12.592], [-6.278, 1.071, -12.573], [-9.344, 1.102, -12.423], [-3.522, 2.486, -12.455], [-12.233, 4.094, -12.766], [-0.353, 2.886, -11.071], [-7.711, 2.323, -10.568], [-9.813, 4.062, -10.344], [-4.234, 5.246, -10.551], [-5.198, 2.394, -10.322], [-10.46, 1.177, -9.97], [-7.205, 5.446, -10.228], [-0.096, 5.625, -10.288], [-14.169, 1.573, -10.17], [-12.466, 5.458, -10.339], [-2.314, 1.375, -10.142], [-10.106, 2.722, -7.979], [-16.053, 4.262, -8.123], [-14.031, 2.832, -8.025], [-2.05, 2.854, -7.996], [-5.936, 2.861, -7.994], [-7.974, 4.358, -8.073], [-12.068, 4.282, -8.072], [-3.975, 4.345, -8.019], [-12.029, 0.0, -6.015], [-14.034, 1.418, -6.015], [-8.019, 0.0, -6.015], [-10.024, 1.418, -6.015], [-4.01, 0.0, -6.015], [-6.015, 1.418, -6.015], [0.0, 0.0, -6.015], [-2.005, 1.418, -6.015], [-10.024, 2.835, -4.01], [-12.029, 4.253, -4.01], [-6.015, 2.835, -4.01], [-8.019, 4.253, -4.01], [-2.005, 2.835, -4.01], [-4.01, 4.253, -4.01], [-14.034, 2.835, -4.01], [0.0, 4.253, -4.01], [-8.019, 0.0, -2.005], [-10.024, 1.418, -2.005], [-4.01, 0.0, -2.005], [-6.015, 1.418, -2.005], [0.0, 0.0, -2.005], [-2.005, 1.418, -2.005], [-12.029, 0.0, -2.005], [-14.034, 1.418, -2.005], [-6.015, 2.835, 0.0], [-8.019, 4.253, 0.0], [-2.005, 2.835, 0.0], [-4.01, 4.253, 0.0], [-14.034, 2.835, 0.0], [0.0, 4.253, 0.0], [-10.024, 2.835, 0.0], [-12.029, 4.253, 0.0], [-4.01, 0.0, 2.005], [-6.015, 1.418, 2.005], [0.0, 0.0, 2.005], [-2.005, 1.418, 2.005], [-12.029, 0.0, 2.005], [-14.034, 1.418, 2.005], [-8.019, 0.0, 2.005], [-10.024, 1.418, 2.005], [-2.005, 2.835, 4.01], [-4.01, 4.253, 4.01], [-14.034, 2.835, 4.01], [0.0, 4.253, 4.01], [-10.024, 2.835, 4.01], [-12.029, 4.253, 4.01], [-6.015, 2.835, 4.01], [-8.019, 4.253, 4.01], [0.0, 0.0, 6.015], [-2.005, 1.418, 6.015], [-12.029, 0.0, 6.015], [-14.034, 1.418, 6.015], [-8.019, 0.0, 6.015], [-10.024, 1.418, 6.015], [-4.01, 0.0, 6.015], [-6.015, 1.418, 6.015], [-4.105, 4.1, 7.824], [-11.991, 4.311, 8.058], [-0.043, 4.259, 8.03], [-13.997, 2.917, 7.962], [-2.033, 2.818, 7.996], [-10.001, 2.874, 8.022], [-6.189, 2.758, 8.061], [-8.041, 4.399, 8.223], [-3.834, 5.406, 9.727], [-13.956, 1.355, 9.859], [-0.188, 5.794, 9.946], [-2.255, 1.58, 10.14], [-12.082, 5.319, 10.4], [-10.337, 1.762, 10.266], [-6.333, 4.393, 10.536], [-6.514, 1.642, 11.39], [-8.905, 5.857, 11.484], [-3.552, 3.531, 11.642], [-0.932, 4.271, 11.848], [-12.382, 2.756, 11.881], [-14.349, 4.459, 12.085], [-14.941, 1.287, 12.141], [-4.105, 0.632, 12.198], [-8.71, 3.086, 12.108], [-1.495, 1.449, 13.121], [-10.796, 4.409, 13.464], [-5.418, 3.2, 13.619], [-7.336, 5.892, 13.745], [-13.166, 5.801, 14.144], [-15.412, 2.997, 14.213], [-2.274, 4.343, 14.117], [-10.312, 1.486, 14.188], [-12.662, 2.929, 14.844], [-4.711, 5.692, 14.778], [-7.897, 2.852, 14.763], [-15.863, 5.725, 15.069], [-2.319, 1.444, 15.956], [-10.292, 4.292, 16.19], [-5.736, 1.74, 16.612], [-13.733, 4.456, 16.98], [-6.919, 4.567, 16.653], [-3.86, 4.103, 16.856], [-11.882, 1.357, 17.002], [-8.805, 1.35, 16.896], [-0.842, 4.134, 17.039], [-15.05, 1.621, 17.15], [-8.802, 3.517, 19.086], [-7.078, 0.495, 19.298], [-11.929, 3.385, 19.402], [-10.403, 0.556, 19.531], [-15.153, 3.454, 19.633], [-13.493, 0.588, 19.735], [-2.361, 3.191, 19.464], [-0.813, 0.5, 19.419], [-5.667, 3.362, 19.312], [-3.889, 0.553, 19.038], [-8.548, 1.68, 21.734], [-7.16, 4.365, 21.941], [-11.622, 1.676, 22.532], [-10.266, 4.474, 21.931], [-15.212, 1.465, 22.145], [-13.514, 4.305, 22.205], [-2.46, 1.472, 22.067], [-0.778, 4.327, 22.109], [-5.458, 1.414, 21.631], [-3.992, 4.338, 21.819]]}, "structure_relaxed_in_r2scan": {"lattice_angstrom": [[0.0, 5.671, 0.0], [-16.039, 0.0, 0.0], [-5.536, -0.556, 39.942]], "species": ["Zr", "Zr", "Zr", "Zr", "Zr", "Zr", "Zr", "Zr", "Zr", "As", "As", "As", "As", "As", "As", "Zr", "Zr", "Zr", "Zr", "Zr", "Zr", "Zr", "Zr", "As", "Zr", "Zr", "Ga", "As", "Ga", "Ga", "As", "Ga", "As", "Ga", "As", "Ga", "Ga", "Ga", "As", "As", "As", "Ga", "As", "Ga", "As", "Ga", "As", "Ga", "As", "Ga", "As", "Ga", "As", "Ga", "As", "Ga", "As", "Ga", "As", "Ga", "As", "Ga", "As", "Ga", "As", "Ga", "As", "Ga", "As", "Ga", "As", "Ga", "As", "Ga", "As", "Ga", "As", "Ga", "As", "Ga", "As", "Ga", "As", "Ga", "As", "Ga", "As", "Ga", "As", "Ga", "As", "Ga", "As", "Ga", "As", "Ga", "As", "As", "As", "As", "Ga", "Ga", "Ga", "Ga", "As", "Ga", "As", "Ga", "As", "Ga", "As", "Zr", "As", "Ga", "Ga", "As", "Zr", "As", "Ga", "Zr", "Zr", "Ga", "As", "Zr", "Zr", "Zr", "Zr", "Zr", "Zr", "Ga", "As", "As", "As", "Zr", "Zr", "Zr", "Zr", "Zr", "Zr", "Zr", "Zr", "Zr", "Zr", "Zr", "Zr", "Zr", "Zr", "Zr", "Zr", "Zr", "Zr", "Zr", "Zr", "Zr", "Zr", "Zr", "Zr", "Zr", "Zr", "Zr", "Zr", "Zr", "Zr"], "cartesian_positions_angstrom": [[-0.054, 5.97, -15.654], [-15.174, 3.097, -15.715], [-13.102, 5.502, -15.463], [-9.848, 5.652, -15.269], [-6.17, 5.258, -15.427], [-2.911, 3.764, -15.49], [-11.253, 2.799, -15.346], [-8.138, 2.56, -15.282], [-3.094, 0.896, -15.502], [-5.428, 2.462, -14.778], [-1.138, 2.203, -13.819], [-11.876, 1.098, -13.301], [-9.534, 3.872, -13.176], [-4.153, 5.105, -13.319], [-14.883, 4.411, -13.272], [-14.546, 1.48, -13.013], [-1.451, 5.367, -12.706], [-6.822, 3.876, -12.631], [-6.246, 1.06, -12.556], [-9.316, 1.149, -12.443], [-3.497, 2.536, -12.476], [-12.228, 4.044, -12.726], [-0.336, 2.98, -11.12], [-7.688, 2.327, -10.553], [-9.772, 4.046, -10.374], [-4.202, 5.244, -10.565], [-5.141, 2.362, -10.305], [-10.45, 1.202, -9.984], [-7.186, 5.4, -10.254], [-0.159, 5.678, -10.232], [-14.205, 1.573, -10.159], [-12.469, 5.449, -10.338], [-2.286, 1.414, -10.172], [-10.125, 2.714, -7.983], [-16.068, 4.273, -8.112], [-14.051, 2.828, -8.033], [-2.076, 2.87, -8.003], [-5.945, 2.823, -8.015], [-7.988, 4.322, -8.06], [-12.077, 4.271, -8.075], [-4.013, 4.348, -8.003], [-12.029, 0.0, -6.015], [-14.034, 1.418, -6.015], [-8.019, 0.0, -6.015], [-10.024, 1.418, -6.015], [-4.01, 0.0, -6.015], [-6.015, 1.418, -6.015], [0.0, 0.0, -6.015], [-2.005, 1.418, -6.015], [-10.024, 2.835, -4.01], [-12.029, 4.253, -4.01], [-6.015, 2.835, -4.01], [-8.019, 4.253, -4.01], [-2.005, 2.835, -4.01], [-4.01, 4.253, -4.01], [-14.034, 2.835, -4.01], [0.0, 4.253, -4.01], [-8.019, 0.0, -2.005], [-10.024, 1.418, -2.005], [-4.01, 0.0, -2.005], [-6.015, 1.418, -2.005], [0.0, 0.0, -2.005], [-2.005, 1.418, -2.005], [-12.029, 0.0, -2.005], [-14.034, 1.418, -2.005], [-6.015, 2.835, 0.0], [-8.019, 4.253, 0.0], [-2.005, 2.835, 0.0], [-4.01, 4.253, 0.0], [-14.034, 2.835, 0.0], [0.0, 4.253, 0.0], [-10.024, 2.835, 0.0], [-12.029, 4.253, 0.0], [-4.01, 0.0, 2.005], [-6.015, 1.418, 2.005], [0.0, 0.0, 2.005], [-2.005, 1.418, 2.005], [-12.029, 0.0, 2.005], [-14.034, 1.418, 2.005], [-8.019, 0.0, 2.005], [-10.024, 1.418, 2.005], [-2.005, 2.835, 4.01], [-4.01, 4.253, 4.01], [-14.034, 2.835, 4.01], [0.0, 4.253, 4.01], [-10.024, 2.835, 4.01], [-12.029, 4.253, 4.01], [-6.015, 2.835, 4.01], [-8.019, 4.253, 4.01], [0.0, 0.0, 6.015], [-2.005, 1.418, 6.015], [-12.029, 0.0, 6.015], [-14.034, 1.418, 6.015], [-8.019, 0.0, 6.015], [-10.024, 1.418, 6.015], [-4.01, 0.0, 6.015], [-6.015, 1.418, 6.015], [-4.115, 4.154, 7.883], [-11.977, 4.267, 7.975], [-0.048, 4.239, 8.02], [-14.003, 2.9, 7.98], [-2.066, 2.834, 7.998], [-9.969, 2.842, 8.039], [-6.19, 2.721, 8.106], [-8.038, 4.406, 8.187], [-3.863, 5.552, 9.77], [-13.915, 1.295, 9.836], [-0.156, 5.766, 9.938], [-2.219, 1.628, 10.155], [-12.024, 5.215, 10.298], [-10.316, 1.722, 10.266], [-6.313, 4.495, 10.488], [-6.465, 1.692, 11.275], [-8.74, 5.938, 11.461], [-3.487, 3.61, 11.574], [-0.964, 4.431, 11.941], [-12.374, 2.733, 11.878], [-14.352, 4.415, 12.042], [-14.841, 1.264, 12.146], [-4.07, 0.716, 12.354], [-8.694, 3.15, 12.139], [-1.305, 1.246, 13.058], [-10.806, 4.373, 13.38], [-5.491, 3.299, 13.406], [-7.142, 6.005, 13.734], [-13.127, 5.693, 14.141], [-15.363, 2.975, 14.197], [-2.326, 4.088, 14.171], [-10.233, 1.405, 14.149], [-12.615, 2.836, 14.851], [-4.599, 5.463, 14.856], [-7.869, 2.834, 14.752], [-15.749, 5.709, 15.102], [-2.21, 1.308, 15.873], [-10.187, 4.247, 16.039], [-5.601, 1.786, 16.348], [-13.643, 4.427, 16.936], [-6.813, 4.614, 16.563], [-3.718, 4.037, 17.011], [-11.74, 1.287, 16.98], [-8.67, 1.305, 16.907], [-0.766, 3.998, 16.932], [-14.917, 1.591, 17.214], [-8.715, 3.648, 18.971], [-6.817, 0.391, 19.204], [-11.809, 3.36, 19.372], [-10.373, 0.558, 19.536], [-15.015, 3.659, 19.573], [-13.277, 0.639, 19.746], [-2.013, 3.126, 19.528], [-0.894, 0.328, 19.282], [-5.685, 3.24, 19.192], [-3.807, 0.789, 18.872], [-8.381, 1.64, 21.538], [-7.032, 4.317, 21.864], [-11.464, 1.629, 22.462], [-10.094, 4.398, 21.84], [-15.221, 1.397, 21.964], [-13.404, 4.186, 22.189], [-2.367, 1.388, 22.085], [-0.652, 4.254, 22.105], [-5.351, 1.407, 21.585], [-3.906, 4.321, 21.549]]}}], "notes_on_the_results": {"notes": ["in cell 1 the two interfaces together are rich in the semiconductor's anions, as the search could choose among a face's endings and add atoms; a real contact with fewer to draw on could have another barrier", "in its cell the two crystals have mixed, so the interface isn't abrupt: the barrier there is that of the mixed layer found, and not of the contact's own crystal and face, and the interface energy includes the heat of that reaction, as far as this thin cell and short search let it go", "the search could add or remove atoms at the chemical potentials given, as if from a reservoir, and the interface energy includes what that gained; had the two crystals been their only source, with pure elements left over, the same cells would give −1.25 J/m², or less if those elements reacted in turn", "the calculated gap is 0.2 to 0.4 eV narrower than the measured one"]}, "run_times": ["structure search with the learned potential PET-MAD, 3 runs (161 to 214 atoms): 711 to 970 s each on 16 vCPUs (AMD EPYC).", "r²SCAN relaxation in our DFT code (163 atoms): 605 s on 16 vCPUs (AMD EPYC).", "r²SCAN single point in our DFT code (163 atoms): 495 s on 60 vCPUs (Intel Xeon)."]}